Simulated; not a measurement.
{"formula": "Ca4Ta2O9", "space_group": "P2_1/c", "property": "surface energy and band edges", "of": {"face": "(1 0 -2)", "terminations": ["2 O, with O at 0.14 Å beneath it as cut", "CaO, with Ca2O at 0.17 Å beneath it as cut"]}, "method": {"name": "r²SCAN on a slab, with HSE06 for the band edges that are marked so", "program": "dft", "known_error": "In our tests on ten faces, ionisation energies were on average 0.4 eV off in HSE06 and 0.8 in r²SCAN, and up to 1.1 and 1.7 too low (MgO), and seven faces' affinities 0.3 and 0.4 eV off on average, and up to 0.9 and 1.2; the surface energy is untested."}, "notes": ["The band edges are the crystal's own, and leave out the face's states in the gap, which either side may hold.", "The cut breaks 20.9 Ca–O (2.30 to 2.93 Å) and 4.2 Ta–O (1.92 to 2.09 Å) bonds per nm², for the two new faces together.", "The slab's two sides differ, so its energy and stress are their means, and any pair of numbers is in the order of the terminations.", "The slab is bare and stoichiometric. A learned potential (PET-OMat) chose its cut and starting positions, from which r²SCAN relaxed it, with its middle held. A reconstruction may have been missed.", "The values leave out spin–orbit coupling.", "The remaining notes are on the crystal's structure and ground state.", "In a wide-gap oxide of Ti, V, Nb, Ta, Mo or W, the gap in r²SCAN is typically 0 to 15% below the measured edge of absorption, by our tests."], "structure": {"cell": {"a": 9.807, "b": 5.519, "c": 17.045, "beta": 124.04}, "sites": [["Ca", "2a", 0, 0, 0], ["Ca", "2d", 0.5, 0, 0.5], ["Ca", "4e", 0.0463, 0.0195, 0.3951], ["Ca", "4e", 0.2854, 0.5032, 0.7709], ["Ca", "4e", 0.3773, 0.0183, 0.0715], ["Ta", "4e", 0.174, 0.5079, 0.3358], ["Ta", "4e", 0.3322, 0.5105, 0.1642], ["O", "4e", 0.0458, 0.6989, 0.7498], ["O", "4e", 0.1226, 0.6153, 0.4238], ["O", "4e", 0.1719, 0.1701, 0.5533], ["O", "4e", 0.198, 0.7037, 0.6293], ["O", "4e", 0.2236, 0.0923, 0.735], ["O", "4e", 0.2637, 0.2102, 0.4037], ["O", "4e", 0.378, 0.6783, 0.3987], ["O", "4e", 0.4434, 0.6182, 0.1069], ["O", "4e", 0.48, 0.2088, 0.2175]], "relaxed_in": "r²SCAN", "starting_structure": "a calculated one from the Materials Project", "slab": {"atoms": 180, "thickness_A": 24.0, "surface_cell": {"a": 5.52, "b": 17.35, "gamma": 90.0}}}, "values": {"mean_surface_energy_J_per_m2": 1.26, "ionisation_energy_eV": [6.64, 5.24], "electron_affinity_eV": [2.12, 0.72], "ionisation_energy_hse06_eV": [7.35, 5.97], "electron_affinity_hse06_eV": [1.74, 0.36], "filled_surface_states_above_valence_top_eV": 0.69, "mean_tensile_surface_stress_averaged_over_directions_N_per_m": 0.6, "outer_atoms_move_out_from_slab_middle_A": [{"O": {"least": -0.01, "greatest": 0.2}}, {"Ca": -0.26, "O": 0.03}]}, "ground_state": {"method": "r²SCAN", "program": "dft", "energy_above_hull_meV_per_atom": 0, "magnetic_order": "none"}, "notes_on_the_results": {"notes": ["Another cut of this face gives 1.21 J/m², as the mean of its two sides."]}, "run_times": {"this_property": ["The learned potential PET-OMat, first guess at the structure, which DFT may not use (60 atoms): 16 s on 4 vCPUs (AMD EPYC).", "The learned potential PET-OMat, screening and relaxations of candidate slabs, 4 runs: from 2.8 min (at most 128 atoms, 1 face) to 7.9 min (at most 128 atoms, 8 faces) on 16 vCPUs (AMD EPYC), summing to 23 min.", "r²SCAN relaxation in a fixed cell, 8 runs (cell with vacuum): from 8.4 min (120 atoms, 3 k-points, 6 steps) to 36 min (180 atoms, 3 k-points, 8 steps) on 16 vCPUs, summing to 2.4 h.", "r²SCAN single point, 18 runs: from 15 s (60 atoms, 24 k-points) to 11 min (180 atoms, 8 k-points, cell with vacuum) on 16 vCPUs, summing to 71 min.", "r²SCAN single point with band energies, 6 runs: from 13 s (60 atoms, 12 k-points, bands at 1 k-point) to 44 min (180 atoms, 8 k-points, bands at 18 k-points, cell with vacuum) on 16 vCPUs, summing to 2.1 h.", "HSE06 single point with band energies (60 atoms, 8 k-points, bands at 3 k-points): 3.1 min on 32 vCPUs (AMD EPYC).", "HSE06 single point, 3 runs (120 atoms, 3 k-points, cell with vacuum): 14 to 34 min each on 32 vCPUs (AMD EPYC), summing to 81 min.", "HSE06 single point (60 atoms, 6 k-points, cell with vacuum): 31 min on 16 vCPUs (AMD EPYC).", "Together these used 149 vCPU-hours.", "These runs were for 4 cuts of its faces together."]}}